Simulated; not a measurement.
{"formula": "SrLa3MgAlO8", "space_group": "Amm2", "property": "second-order optical susceptibility", "method": {"name": "r²SCAN perturbation theory to third order, for the electrons at low frequency with the ions held", "program": "The DFT code, with our own scripts for the figures over directions", "known_error": "In our tests on 17 crystals with gaps over 1.5 eV in r²SCAN, a main entry was typically 15% from the one measured with infrared light and at worst 3 times it, in NaNO₂, and small entries were far rougher."}, "notes": ["The response has local fields but no excitons, and keeps r²SCAN's own gap, which is about 3.3 eV on its k-mesh, though a mesh can miss the band edges.", "d is half of χ⁽²⁾, in Voigt's notation with x, y and z along a, b and c. Symmetry, and Kleinman's at low frequency, gives the entries that aren't listed, and all change sign in the inverted crystal.", "A powder's d is Kurtz and Perry's root mean square over orientations, which ignores phase matching. The largest d is a size, without its sign.", "Miller's ratio is the powder's d over the cube of the mean linear susceptibility.", "The remaining notes are on the crystal's structure and ground state.", "The gap in r²SCAN is typically 20 to 30% too narrow, by our tests."], "structure": {"cell": {"a": 5.396, "b": 5.415, "c": 12.601}, "sites": [["Sr", "2a", 0, 0, 0], ["La", "2a", 0, 0, 0.2799], ["La", "2b", 0.5, 0, 0.5041], ["La", "2b", 0.5, 0, 0.7825], ["Mg", "2b", 0.5, 0, 0.1374], ["Al", "2a", 0, 0, 0.6434], ["O", "2a", 0, 0, 0.4734], ["O", "2a", 0, 0, 0.8037], ["O", "2b", 0.5, 0, 0.3171], ["O", "2b", 0.5, 0, 0.968], ["O", "8f", 0.2435, 0.2397, 0.6443]], "relaxed_in": "r²SCAN", "starting_structure": "a calculated one from the Materials Project"}, "values": {"powder_d_pm_per_V": 1.6, "largest_d_with_pump_and_harmonic_polarised_alike_pm_per_V": 2.13, "light_polarised_for_that_d": "at θ = 60° from z and φ = 90° from x", "d_pm_per_V": {"d32": -2.11, "d33": 1.93, "d31": -1.11}, "refractive_indices_for_light_polarised": {"along a": 2.045, "along b": 2.037, "along c": 2.102}, "miller_ratio_pm_per_V": 0.047}, "ground_state": {"method": "r²SCAN", "program": "dft", "energy_above_hull_meV_per_atom": 5, "magnetic_order": "none"}, "run_times": {"this_property": ["r²SCAN DFPT Raman tensors and χ⁽²⁾ with their ground state (14 atoms, 3×3×3 k-mesh, 4×4×4 k-mesh for the density and further k-points of its own for the field's response): 67 s on 16 vCPUs (Intel Xeon)."]}}